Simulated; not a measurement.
{"formula": "BaGd2NiO5", "space_group": "Immm", "property": "Bader charges", "method": {"name": "r²SCAN+U (U = 2.4 eV on Ni), with Bader's analysis of the density", "program": "our DFT code", "known_error": "In our tests on over 100 crystals, our DFT code's and VASP's mean charges of an element differed by 0.01 e in the median, and by about 0.3 e at most, in perchlorates, where our DFT code's match a calculation with all the electrons."}, "notes": ["A Bader charge is not an oxidation state: in a salt it's usually smaller, and in an alloy it also counts how the atoms share the space.", "Our own script averages the atoms' charges, and gives any maximum of the density on a bond between two like atoms of a non-metal or metalloid to those atoms.", "The remaining notes are on the crystal's structure and ground state.", "In our tests on oxides, the gap in r²SCAN with a U missed measured ones by 0.5 eV on average, and was about as often too wide as too narrow.", "r²SCAN+U can choose the wrong magnetic order, or give one to a crystal that really has none."], "structure": {"cell": {"a": 3.799, "b": 5.823, "c": 11.474}, "sites": [["Ba", "2a", 0, 0, 0], ["Gd", "4j", 0.5, 0, 0.2969], ["Ni", "2c", 0.5, 0.5, 0], ["O", "2d", 0.5, 0, 0.5], ["O", "8l", 0, 0.2408, 0.3527]], "relaxed_in": "r²SCAN+U (U = 2.4 eV on Ni)", "starting_structure": "a measured one from the Crystallography Open Database"}, "values": {"mean_charges_e": {"Ba": 1.55, "Gd": 2.08, "Ni": 1.25, "O": -1.39}, "mean_basin_volumes_Å3": {"Ba": 23.4, "Gd": 14.4, "Ni": 8.6, "O": 13.2}}, "ground_state": {"method": "r²SCAN+U", "program": "our DFT code", "energy_above_hull_meV_per_atom": 0, "magnetic_order": "antiferromagnetic"}, "run_times": {"this_property": ["Our DFT code, r²SCAN+U single point with Bader charges (18 atoms, 200 k-points, spin-polarised): 40 s on 16 vCPUs (AMD EPYC)."]}}